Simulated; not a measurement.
{"formula": "C24H24I2S2Si2", "space_group": "P-1", "property": "spin–orbit splittings at the band edges", "method": {"name": "r²SCAN with spin–orbit coupling", "program": "dft", "known_error": "In our tests on 11 semiconductors with no atom heavier than tellurium, r²SCAN's split-off energies were typically 5% under the measured ones (in Carrier and Wei, arXiv:cond-mat/0403409), while its gaps are usually too narrow, and its spin splittings have had only one test against measurement (Sakano et al., arXiv:1205.3005)."}, "notes": ["The bands, and so the gap, were made self-consistent with spin–orbit coupling, with no atom moved.", "The crystal has an inversion, which with time reversal keeps every level twofold, so no band's spins are split.", "Coordinates of k are in the reciprocal axes of the conventional cell."], "caution": "The crystal's structure or ground state is in some doubt; see the notes after the results.", "structure": {"cell": {"a": 6.617, "b": 7.386, "c": 13.183, "alpha": 88.66, "beta": 82.13, "gamma": 76.14}, "sites": [["Si", "2i", 0.1134, 0.0757, 0.2021], ["C", "2i", 0.0479, 0.3965, 0.5877], ["C", "2i", 0.0341, 0.8912, 0.1329], ["C", "2i", 0.1354, 0.7897, 0.72], ["C", "2i", 0.1562, 0.496, 0.4142], ["C", "2i", 0.205, 0.3885, 0.5048], ["C", "2i", 0.2389, 0.2204, 0.1069], ["C", "2i", 0.3051, 0.659, 0.7438], ["C", "2i", 0.2958, 0.9713, 0.2953], ["C", "2i", 0.3153, 0.4894, 0.3301], ["C", "2i", 0.4098, 0.2747, 0.5065], ["C", "2i", 0.4421, 0.7313, 0.5774], ["C", "2i", 0.4863, 0.6218, 0.6669], ["H", "2i", -0.035, 0.7989, 0.1853], ["H", "2i", 0.0835, 0.0447, 0.9162], ["H", "2i", 0.0857, 0.3157, 0.6554], ["H", "2i", 0.1563, 0.2471, 0.0399], ["H", "2i", 0.1685, 0.805, 0.0843], ["H", "2i", 0.2291, 0.8795, 0.3493], ["H", "2i", 0.2437, 0.3541, 0.1387], ["H", "2i", 0.2792, 0.5715, 0.2627], ["H", "2i", 0.3327, 0.0797, 0.3394], ["H", "2i", 0.4012, 0.1445, 0.0819], ["H", "2i", 0.4448, 0.1915, 0.5736], ["H", "2i", 0.4429, 0.8881, 0.2547], ["S", "2i", 0.1875, 0.8702, 0.5952], ["I", "2i", 0.3109, 0.5151, 0.8827]], "relaxed_in": "r²SCAN+rVV10", "starting_structure": "a measured one from the Crystallography Open Database"}, "values": {"r²SCAN_gap_without_the_coupling_eV": 1.27, "r²SCAN_gap_with_the_coupling_eV": 1.27, "valence_top_at": "zone-boundary point k = (0, 0.5, −0.5)", "conduction_bottom_at": "zone-boundary point k = (0.5, 0.5, 0)", "valence_spin_splitting_meV": 0, "valence_spin_splitting_coefficient_α_eV_Å": 0, "conduction_spin_splitting_meV": 0, "conduction_spin_splitting_coefficient_α_eV_Å": 0}, "ground_state": {"method": "r²SCAN+rVV10", "program": "dft", "energy_above_hull_meV_per_atom": 172, "magnetic_order": "none"}, "notes_on_the_results": {"notes": ["Without the coupling, neither edge is a threefold level that lies clear of the other bands, so no split-off energy is given.", "The remaining notes are on the crystal's structure and ground state.", "In our tests on crystals of molecules, so narrow a gap in r²SCAN+rVV10 was typically 25 to 40% narrower than HSE06's, which may itself be too narrow."]}, "run_times": {"this_property": ["r²SCAN single point, 2 runs (54 atoms): 6 s (18 k-points) and 15 s (80 k-points) on 16 vCPUs (AMD EPYC).", "r²SCAN single point with band energies, 3 runs (54 atoms, 18 k-points): from 9 s (bands at 30 k-points) to 23 s (bands at 45 k-points) on 16 vCPUs, summing to 53 s.", "r²SCAN+SOC single point with band energies (54 atoms, 18 k-points, with a search for the band edges over many further k-points): 18 s on 16 vCPUs (AMD EPYC).", "Together these used 25 vCPU-minutes."]}}